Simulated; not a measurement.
{"formula": "Y2MnPt3Al4", "space_group": "P-4m2", "property": "orbital make-up of the electronic states", "method": {"name": "r²SCAN, with Löwdin's projections of the states", "program": "our DFT code", "known_error": "In our tests on 61 crystals, our DFT code and VASP agreed within 0.05 eV on a centre and 1 point on a share nine times in ten, but another choice of orbitals often changes a share by 10 to 60% of itself, and typically moves a centre by 0.1 eV, or by 0.3 for an early metal's d and 0.7 for a metal's p."}, "notes": ["Our DFT code projects the states on free atoms' orbitals, made orthogonal by Löwdin's method, and our own script averages over energy, so counts and shares are approximate.", "A shell's centre is the mean energy of the middle 80% of its filled states, over all its element's atoms, and its marks are the means around their 10% and 90% points. Its count includes its share of the bonds, so a formally empty shell has one too.", "Energies are from the Fermi level, and states are counted down to −12 eV, or −17 for Y 4d and Al 3p. A shell may have gaps between its marks, so its centre is a mean and needn't be a level. Weight in a distant band can pull a mark far out, and the centre too.", "Densities of states are of both spins, and are converged to about 5%, except beside narrow peaks and in dips. Those at the Fermi level are averaged over about 0.1 eV, so beside a steep edge they take in its tail.", "The rest of the states lies in shells that aren't named, such as most elements' outer s, or in no orbital, as between the atoms. Most metals' empty p shells aren't projected on, so their neighbours' counts and shares take in part of that weight.", "The d shell of Y is wide enough to take in part of the neighbours' states, so its weight in the filled states and at the Fermi level can be too high.", "These states are calculated without spin–orbit coupling, which would split Pt 5d.", "The remaining notes are on the crystal's structure and ground state.", "r²SCAN can give a metal moments that are too large, or that the real one lacks, and can choose the wrong order."], "caution": "The crystal's structure or ground state is in some doubt; see the notes after the results.", "values": {"filled_shells": {"Y 4d": {"electrons_per_atom": 2.0, "centre_eV": -2.46, "lower_mark_eV": -6.1, "upper_mark_eV": -0.3}, "Mn 3d": {"electrons_per_atom": 5.6, "centre_eV": -3.06, "lower_mark_eV": -4.6, "upper_mark_eV": -1.2}, "Pt 5d": {"electrons_per_atom": 9.0, "centre_eV": -3.99, "lower_mark_eV": -5.3, "upper_mark_eV": -2.4}, "Al 3p": {"electrons_per_atom": 2.3, "centre_eV": -3.23, "lower_mark_eV": -6.8, "upper_mark_eV": -0.4}}, "states_at_the_fermi_level_per_eV_per_atom": 0.52, "mean_states_per_eV_per_atom_in_ranges_from_the_fermi_level": {"−1.5 to 0 eV": 0.51, "−0.3 to 0 eV": 0.55, "0 to 0.3 eV": 0.53, "0 to 1.5 eV": 0.52}, "shares_at_the_fermi_level_percent": {"Al 3p": 35, "Y 4d": 30, "Pt 5d": 13, "Mn 3d": 10, "the rest": 12}, "states_at_the_fermi_level_per_eV_per_atom_of_its_element": {"Y 4d": 0.79, "Mn 3d": 0.51, "Pt 5d": 0.23, "Al 3p": 0.46}}, "structure": {"cell": {"a": 4.113, "c": 10.853}, "sites": [["Y", "2g", 0, 0.5, 0.2517], ["Mn", "1a", 0, 0, 0], ["Pt", "1b", 0.5, 0.5, 0], ["Pt", "2g", 0, 0.5, 0.6343], ["Al", "1c", 0.5, 0.5, 0.5], ["Al", "1d", 0, 0, 0.5], ["Al", "2g", 0, 0.5, 0.862]], "relaxed_in": "r²SCAN", "starting_structure": "a calculated one from the Alexandria database"}, "ground_state": {"method": "r²SCAN", "program": "our DFT code", "energy_above_hull_meV_per_atom": 35, "magnetic_order": "antiferromagnetic"}, "notes_on_the_results": {"notes": ["Within 1.5 eV of the Fermi level the density of states, per eV and atom and averaged over about 0.1 eV, is highest (0.82) at +1.40 eV. Within 1.5 eV of the Fermi level it is lowest (0.31) at the lower end of that range.", "The remaining notes are on the crystal's structure and ground state.", "In its magnetic order, a distortion strains the crystal by up to 2.2% and shifts atoms by up to 0.04 Å, which is averaged out in the structure that is given."]}, "run_times": {"this_property": ["Our DFT code, r²SCAN single point with density of states (20 atoms, 180 k-points, 768-point k-mesh for the density of states, spin-polarised): 2.2 min on 16 vCPUs (AMD EPYC)."]}}